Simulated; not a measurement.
{"fragment": "CHOH", "formula": "CH2O", "face": "Mo(321)", "about": "Part of a network of reactions for the thermal atomic layer deposition of Mo on itself. The slab was cut from the crystal at rev-vdW-DF2's lattice (a = 3.149 Å), and is 8.2 Å thick, with its lowest 45% of atoms held. It has narrow (110) terraces, between close-packed steps. In rev-vdW-DF2's tests of this slab with Cl, CO and an adatom, a finer k-mesh than the energies' moved an energy of adsorption by up to 0.02 eV (0.9%), a wider cell (where the site was the same) by 0.010 eV (0.5%), and more held layers by 0.007 eV (0.4%), where the percentages are of those energies' mean size.", "method": "Plane-wave PAW DFT. rev-vdW-DF2 made the structures and vibrations, from starts that learned potentials proposed, and r²SCAN+rVV10, optB88-vdW and RPBE are single points on those structures. optB88-vdW is close kin to rev-vdW-DF2, so their agreement shows little, and RPBE has no dispersion, so it binds large fragments too weakly. A star marks what is adsorbed. Each fragment is alone in its cell on a clean face, where a film that grows is crowded and rough. Energies are electronic, with no zero-point energy unless they say so. The slab is Mo66, with its lowest 30 atoms held, in a cell of 1.11 nm² by 25 Å, with a dipole correction. Its k-mesh is 2×2 shifted for structures and 3×3 for energies, which are extrapolated from a Gaussian smearing of 0.2 eV. Each energy had a search for lower electronic states. rev-vdW-DF2's also tested for a magnet, and the other methods have spin only where it found one. Free molecules and solids were relaxed in rev-vdW-DF2 too, in cells and meshes of their own, and each method has one cutoff for them and the slab. Atoms count as bonded within 1.22 times the sum of their covalent radii plus 0.1 Å, and hollows of different stacking aren't told apart. Wavenumbers are with the slab held still, so by the reduced mass the stretch of a bond to one of its atoms is too low, by up to about half where that atom is much the lighter.", "search": "The learned potential PET-MAD relaxed 40 starts, which were made by docking it at random sites. It then tried 16 changes to the lowest. Another learned potential relaxed 96 more starts. DFT relaxed 5 of the proposed structures.", "known_errors": ["Against 9 binding energies of H, O and small molecules on Ru, Rh and Ir, derived from measurements, the mean absolute error was 0.33 eV (29% of the mean size) in rev-vdW-DF2, 0.49 (43%) in r²SCAN+rVV10, 0.33 (29%) in optB88-vdW and 0.29 (25%) in RPBE. In rev-vdW-DF2, all of them were too strong. RPBE's error is mostly that of NH₃ and two alkanes, which it binds too weakly or not at all. In rev-vdW-DF2, 7 differences between them of over 0.2 eV (0.61 on average) were 25% off, and 100% had the right sign. So rev-vdW-DF2 missed our pass mark (0.2 eV and 25%, with differences under 50% off and 85% right in sign). Trends between faces are barely tested. No measured case had a halogen, a precursor or a large ligand, or was on Mo or a compound.", "A random 75 early fragments were searched again, about three times as hard and from another seed. In rev-vdW-DF2 that found a state over 0.1 eV lower (3% of a mean formation energy) in 6 of them, by at most 0.8 eV. The larger ones among them had had about 50 to 65 starts on PET-MAD, where later ones have 112."], "formation_energy_eV": {"reaction": "CH4(g) + H2O(g) → CHOH* + 2 H2(g)", "rev-vdW-DF2": 0.91, "r²SCAN+rVV10": 1.03, "optB88-vdW": 0.93, "RPBE": 1.73, "range": "0.82 eV, 71% of their mean size (0.12 eV without RPBE)", "signs": "agree"}, "in_rev-vdW-DF2": {"bonded": "C to 3 Mo; O to 1 Mo", "bonds_to_the_slab_Å": {"C1–Mo(s)": [2.23, 2.25, 2.44], "O3–Mo(s)": [2.21]}, "own_bonds_Å": {"C1–H2": 1.1, "C1–O3": 1.5, "O3–H4": 1.0}, "bader_charge_e": -0.78, "bader_charges_e": {"C1": -0.28, "H2": 0.02, "O3": -1.04, "H4": 0.52}, "work_function_eV": {"clean": 4.45, "with_it": 4.46}, "d_band_centre_of_the_bonded_atoms_when_clean_eV": -0.2, "largest_move_of_a_slab_atom_Å": 0.25, "wavenumbers_cm-1": "132 234 285 325 460 640 716 747 1080 1261 2945 3187", "poses_and_their_eV_above_it_on_the_structures_mesh": [["C to 3 Mo; O to 1 Mo", 0.0], ["C to 2 Mo; O to 1 Mo", 0.04], ["C to 2 Mo; O to 1 Mo", 0.12], ["C to 3 Mo; O to 1 Mo", 0.21]], "structure_Å": "C1 0.00 0.00 0.69; H2 0.65 -0.55 1.38; O3 -1.25 0.21 1.49; H4 -1.61 1.08 1.18; Mo(s) -0.07 -0.70 -1.46; Mo(s) 0.80 1.64 -0.60; Mo(s) -1.94 -1.36 0.09"}, "run_times": ["a search for a fragment's poses with the learned potential PET-MAD (70 atoms): 116 s on 16 vCPUs (AMD EPYC).", "relaxations with a learned potential, and not DFT (70 atoms): 8 s on one shared H100.", "rev-vdW-DF2 relaxation of a slab, 6 runs (66 to 70 atoms): 29 to 241 s each on 16 vCPUs (AMD EPYC, Intel Xeon).", "rev-vdW-DF2 single point on a slab, with a search for lower electronic states, 4 runs (66 to 70 atoms): 16 to 400 s each on 16 vCPUs (AMD EPYC, Intel Xeon).", "r²SCAN+rVV10 single point on a slab, with a search for lower electronic states, 2 runs (66 to 70 atoms): 117 to 147 s each on 16 vCPUs (AMD EPYC).", "optB88-vdW single point on a slab, with a search for lower electronic states, 2 runs (66 to 70 atoms): 36 to 98 s each on 16 vCPUs (AMD EPYC, Intel Xeon).", "RPBE single point on a slab, with a search for lower electronic states, 2 runs (66 to 70 atoms): 34 to 59 s each on 16 vCPUs (AMD EPYC).", "rev-vdW-DF2 force constants of an adsorbate by finite differences in the DFT code (70 atoms): 546 s on 16 vCPUs (Intel Xeon)."]}